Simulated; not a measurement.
{"title": "H₂O breaking the Si–O back bond of (*O)₃Si(OCH₃), on α-cristobalite SiO₂(101) with 4.9 OCH₃ per nm²", "sort": "cleavage of a back bond", "process": "chemical etching, by neutral molecules or atoms in a vacuum, with no ions, light or solvent", "equation": "(*O)₃Si(OCH₃) + H₂O(g) → (*O)₂Si(OCH₃)(OH) + *OH", "notation": "A star marks an atom that is bound to the rest of the solid, a dot a dangling bond, and (g) one molecule or atom in the gas.", "surface": "α-cristobalite SiO₂(101) with 4.9 OCH₃ per nm².", "molecules": ["H₂O, water"], "series": [{"series": "A molecule breaks one of a surface atom's bonds (the proton's relay: none; the surface: α-cristobalite SiO₂(101) with 4.9 OCH₃ per nm²; the site: 1; the bond: to *O (a back bond); the atom's end groups: (OCH₃); the atom's bonds to the solid: 3)", "what_changes": "the etchant", "here": "H₂O"}, {"series": "A molecule breaks one of a surface atom's bonds (the etchant: H₂O; the proton's relay: none; the atom's end groups: (OCH₃); the atom's bonds to the solid: 3; the kind of bond: one to the solid)", "what_changes": "the surface and its site", "here": "α-cristobalite SiO₂(101) with 4.9 OCH₃ per nm²; site 1; (*O)₃Si(OCH₃); bond to *O (a back bond)"}], "method": {"slab": "The slab was cut from the bulk crystal, with two sheets of tetrahedra. Its lowest layers are held at the bulk's places, and their cut bonds are capped with H. Its top was annealed with the learned potential PET-MAD-S 1.6, and r²SCAN+rVV10 then chose among several forms. For this record DFT relaxed all but the 40 held atoms of the slab's 136 (Si₃₂C₈H₃₂O₆₄), in a periodic cell of 12.86 by 12.86 Å at 99° (1.63 nm²) that is 25 Å high. The cell's sides and the held atoms' places were set beforehand, with our DFT code, another plane-wave PAW code.", "dft": "Plane-wave PAW DFT in VASP 6.6.1, with a cutoff of 500 eV, the Γ point alone, Gaussian smearing of 0.01 eV and a dipole correction. Each gas is one molecule in a box, at the same cutoff. The PAW datasets are VASP's C_GW_new, H_GW, O_GW_new and Si, whose projectors are applied in real space on slabs. Structures were converged on r²SCAN+rVV10's own forces, to 0.03 eV/Å unless a doubt says otherwise, by our optimiser, in which a learned potential only chooses the next point. Each energy is then a single point from a fresh start, with its total moment held at a whole number. Where a closed shell on a slab had orbitals that polarise easily, or a narrow gap, a start with opposed moments was tried too, and a triplet if that won, if the gap was narrow or, in r²SCAN+rVV10, if one atom had filled and empty levels close together. A molecule with a small gap was tried at other total moments. Other methods began from r²SCAN+rVV10's moments, and on a slab kept an open shell's total. The lowest state is given, and that search can miss a lower one. The values in HSE06-D3(BJ), rev-vdW-DF2 and RPBE are such single points on r²SCAN+rVV10's structures, and not those methods' own minima or saddles. RPBE has no dispersion term, so can put a state that dispersion binds, as it does a large adsorbed molecule, far too high. Short launches in RPBE start each run, seed its spins, and print the charges of r²SCAN+rVV10's orbitals, which they then hold still. Their energies and forces, of which VASP can warn, aren't used. HSE06's exact exchange is on VASP's coarser grid (PRECFOCK = Fast), which by an estimate puts about 1% of such cases off by 0.02 to 0.05 eV, or over 10% of a small value.", "search": "Paths were searched with the potential PET-MAD (PET-MAD-S 1.6, learned from r²SCAN without spin), with D3(BJ) added. From 3 choices of reacting atoms it relaxed 112 poses with the bonds half made, tried to climb from 16 of them to saddles, and drove the bonds from 10 other starts, and found 26 paths, repeats included. 8 of the lowest paths were then tried in DFT. The record gives one that runs downhill from the gas if there is one, and otherwise the lowest, preferring those without side reactions. Each saddle has a negative curvature in DFT, and was followed down on both sides. A lower path, or another reaction altogether, may exist. Any barrier between the gas and the path's start wasn't searched for in DFT. Beside those counts, a second search from 40 new starts, with another learned potential, offered DFT two further paths. The path that is given came from it. The lowest product was also sought by a second search, from new starts.", "clusters": "A value “on a cluster” is the slab's in HSE06-D3(BJ), plus the named method's less HSE06-D3(BJ)'s on H8O5Si2, which is cut from each structure around the reacting atoms, with H on its 6 cut bonds. A gas is its own cluster. Those runs are PySCF's, all-electron and scalar-relativistic (X2C), with density fitting and no counterpoise correction. The functionals are in x2c-TZVPPall with added diffuse functions, and the VV10 and rVV10 terms are evaluated on densities that were converged without them. CCSD(T) is on restricted Hartree–Fock orbitals in x2c-TZVPPall, with a frozen core, and without the empty natural orbitals that MP2 and HSE06 hardly fill. MP2 adds those orbitals and the step to x2c-QZVPPall with diffuse functions, without extrapolating. Whatever the cluster leaves out, such as most of a molecule's binding by dispersion, stays the hybrid's. As a test of the cut, the change from r²SCAN+rVV10 to HSE06-D3(BJ) in the barrier differs by 0.02 eV between cluster and slab, or 1% of that value. In six steps of deposition, ωB97M-V's values on a cluster lay a mean 0.07 eV (6%) from its values on the whole slab in our DFT code, mostly binding more, and 0.19 eV (25%) for one adsorption.", "zero_point_terms": "They are harmonic, from the vibrations of 9 atoms at and around the reacting bonds, with all the others held. DFT's are from central differences of 0.03 Å, which soften the turning of an X–H, so that a free H₂'s or HF's reads up to about 200i cm⁻¹. "}, "known_errors": ["Where 17 saddles from the same search were set against experiments, mostly for small molecules on silicon and metals, r²SCAN+rVV10's energy from the gas was off by 0.38 eV on average (70% of their mean size), and too low in 16. Against seven measured activation energies of eliminations from silanes, halodisilanes and germanes in the gas, r²SCAN+rVV10 with zero-point terms was off by 0.18 eV on average (8%), and missed our mark on the changes between like reactions (0.28 eV off, or about 100% of their mean size). On those molecules ωB97M-V (7%) and CCSD(T) (5%) met our marks. The highest step of one atom's removal didn't predict the measured activation energies of eight whole etches of Si and SiO₂, and missed our mark. Three of those, all by halogens or their atoms, had a stage for which no path to a stable product was found, and the other five were off by 0.8 eV on average (about 80%). These checks, and any counts of repeated searches, are from calculations in our DFT code, another code. The quickest 26 of 28 steps that were searched afresh in both codes had the same sort of outcome, though in one a search found only a part of the path. Their r²SCAN+rVV10 barriers and other energies differed by a mean 0.018 eV (under 2%), and by at most 0.05 eV but for two reaction energies (0.13 and 0.28 eV), whose searches probably found different products. The other 2 weren't compared.", "In a random 44 steps with a whole barrier, a harder search from another seed moved that by a mean 0.04 eV (3%), and lowered no highest saddle by over 0.05 eV, but in two it found only a barrier 0.3 or 0.5 eV (5 or 48%) higher. Of eight with a partial or stray path, it lowered one by 1.05 eV (75% of those barriers' mean). Of 11 with no barrier, it gave a saddle in one. ", "Energies are electronic ones, extrapolated to no smearing, with no zero-point, thermal or entropy terms and no spin–orbit coupling. They hold for this slab and coverage, and the slab's size wasn't varied for this case."], "reacting_bonds": {"mechanism_searched": "The reacting Si atom gains OH, and the O atom from which it parts gains H.", "site_and_mechanism": "directly", "bonds_to_form": ["Si81–O137", "O57–H138"], "bonds_to_break": ["O137–H138", "Si81–O57"]}, "outcome": "One saddle was found on the path.", "values": [{"quantity": "barrier", "definition": "The energy of the saddle less that of the path's start.", "eV": {"r²SCAN+rVV10": 1.73, "CCSD(T) on a cluster": 1.95, "HSE06-D3(BJ)": 1.8, "rev-vdW-DF2": 1.59, "RPBE": 1.72, "ωB97M-V on a cluster": 1.83}, "agreement": "The slab's 3 methods with dispersion span 0.21 eV, or 12% of r²SCAN+rVV10's value.", "zero_point_term_to_add_eV": {"r²SCAN+rVV10": -0.08}}, {"quantity": "saddle's energy from the gas", "definition": "The energy of the saddle less that of the reactants apart. It's negative where the saddle lies below the gas's level.", "eV": {"r²SCAN+rVV10": 1.24, "CCSD(T) on a cluster": 1.58, "HSE06-D3(BJ)": 1.41, "rev-vdW-DF2": 1.2, "RPBE": 1.75, "ωB97M-V on a cluster": 1.45}, "agreement": "The slab's 3 methods with dispersion agree on the sign, and span 0.21 eV, or 17% of r²SCAN+rVV10's value. RPBE, without dispersion, has the same sign as r²SCAN+rVV10.", "zero_point_term_to_add_eV": {"r²SCAN+rVV10": 0.01}}, {"quantity": "reverse barrier", "definition": "The energy of the saddle less that of the path's end.", "eV": {"r²SCAN+rVV10": 1.07, "CCSD(T) on a cluster": 1.2, "HSE06-D3(BJ)": 1.09, "rev-vdW-DF2": 0.96, "RPBE": 1.09, "ωB97M-V on a cluster": 1.13}, "agreement": "The slab's 3 methods with dispersion span 0.13 eV, or 12% of r²SCAN+rVV10's value.", "zero_point_term_to_add_eV": {"r²SCAN+rVV10": -0.1}}, {"quantity": "adsorption energy", "definition": "The energy of the path's start less that of the reactants apart. It's negative where the gas binds, before it reacts. Only places near the reacting sites were searched.", "eV": {"r²SCAN+rVV10": -0.49, "CCSD(T) on a cluster": -0.37, "HSE06-D3(BJ)": -0.39, "rev-vdW-DF2": -0.39, "RPBE": 0.03, "ωB97M-V on a cluster": -0.38}, "agreement": "The slab's 3 methods with dispersion agree on the sign, and span 0.10 eV, or 20% of r²SCAN+rVV10's value.", "zero_point_term_to_add_eV": {"r²SCAN+rVV10": 0.09}}, {"quantity": "reaction energy", "definition": "The energy of the path's end less that of the reactants apart. It's negative where the step releases energy. The product is the minimum in which this path ends, and may not be the lowest.", "eV": {"r²SCAN+rVV10": 0.17, "CCSD(T) on a cluster": 0.38, "HSE06-D3(BJ)": 0.32, "rev-vdW-DF2": 0.24, "RPBE": 0.67, "ωB97M-V on a cluster": 0.32}, "agreement": "The slab's 3 methods with dispersion agree on the sign, and span 0.15 eV, or 88% of r²SCAN+rVV10's value. RPBE, without dispersion, has the same sign as r²SCAN+rVV10.", "zero_point_term_to_add_eV": {"r²SCAN+rVV10": 0.1}}, {"quantity": "reaction energy to the lowest product found"}], "rate_constants": {"about": "log₁₀ of rates in s⁻¹ over one saddle at one site, by harmonic transition-state theory. Each takes its method's energies, and r²SCAN+rVV10's quantum vibrations of the atoms that the zero-point terms cover, with those under 50 cm⁻¹ raised to that. The spread is that of the methods with dispersion. It isn't the whole error, since tunnelling, other paths, anharmonic motion and the other atoms' entropy are left out. None is given where a barrier is too low for the theory, or from a molecule that the method binds by under 3kT. They haven't been checked against measurements, and aren't rates of growth or etching.", "tables": [{"of": "From the gas over the saddle. It's for a free site and an ideal gas at 1 Torr, and holds while adsorbed molecules mostly desorb again. None is given where they would mostly fill the site.", "rates": [{"celsius": 25, "log10_per_second": {"r²SCAN+rVV10": -18.8, "CCSD(T) on a cluster": -24.5, "HSE06-D3(BJ)": -21.7, "rev-vdW-DF2": -18.1, "RPBE": -27.4, "ωB97M-V on a cluster": -22.3}, "spread_in_decades": 6.4}, {"celsius": 250, "log10_per_second": {"r²SCAN+rVV10": -10.0, "CCSD(T) on a cluster": -13.3, "HSE06-D3(BJ)": -11.6, "rev-vdW-DF2": -9.6, "RPBE": -14.9, "ωB97M-V on a cluster": -12.0}, "spread_in_decades": 3.7}, {"celsius": 600, "log10_per_second": {"r²SCAN+rVV10": -5.2, "CCSD(T) on a cluster": -7.1, "HSE06-D3(BJ)": -6.2, "rev-vdW-DF2": -4.9, "RPBE": -8.1, "ωB97M-V on a cluster": -6.4}, "spread_in_decades": 2.2}]}, {"of": "From the path's start over the saddle. The molecule can desorb instead, so this doesn't rank gases by how readily they react.", "rates": [{"celsius": 25, "log10_per_second": {"r²SCAN+rVV10": -15.8, "CCSD(T) on a cluster": -19.6, "HSE06-D3(BJ)": -17.1, "rev-vdW-DF2": -13.5, "RPBE": null, "ωB97M-V on a cluster": -17.5}, "spread_in_decades": 6.1}, {"celsius": 250, "log10_per_second": {"r²SCAN+rVV10": -4.0, "CCSD(T) on a cluster": -6.2, "HSE06-D3(BJ)": -4.7, "rev-vdW-DF2": -2.7, "RPBE": null, "ωB97M-V on a cluster": -5.0}, "spread_in_decades": 3.5}, {"celsius": 600, "log10_per_second": {"r²SCAN+rVV10": 2.2, "CCSD(T) on a cluster": 0.9, "HSE06-D3(BJ)": 1.8, "rev-vdW-DF2": 3.0, "RPBE": null, "ωB97M-V on a cluster": 1.6}, "spread_in_decades": 2.1}]}, {"of": "Backwards from the path's end over the saddle.", "rates": [{"celsius": 25, "log10_per_second": {"r²SCAN+rVV10": -3.9, "CCSD(T) on a cluster": -6.0, "HSE06-D3(BJ)": -4.2, "rev-vdW-DF2": -2.0, "RPBE": -4.1, "ωB97M-V on a cluster": -4.9}, "spread_in_decades": 4.0}, {"celsius": 250, "log10_per_second": {"r²SCAN+rVV10": 3.3, "CCSD(T) on a cluster": 2.0, "HSE06-D3(BJ)": 3.1, "rev-vdW-DF2": 4.3, "RPBE": 3.1, "ωB97M-V on a cluster": 2.6}, "spread_in_decades": 2.3}, {"celsius": 600, "log10_per_second": {"r²SCAN+rVV10": 7.0, "CCSD(T) on a cluster": 6.3, "HSE06-D3(BJ)": 6.9, "rev-vdW-DF2": 7.7, "RPBE": 6.9, "ωB97M-V on a cluster": 6.7}, "spread_in_decades": 1.4}]}]}, "states": {"about": "All of these are r²SCAN+rVV10's, unless a key names another method. An atom's number is its place in the cell, and a bonded neighbour is any atom within about 1.3 times the sum of the covalent radii, which at a saddle can be a mere contact. Energies count from the surface before the step, with any arriving gas far away. An imaginary wavenumber is from DFT's curvature along a direction that the optimiser's model gave, so its size is roughly a lower limit. Stiff vibrations are the harmonic ones above 1300 cm⁻¹, of the atoms around the reacting bonds alone. A slab's gap and edges are those of the whole thin slab at its k-points, surface states and underside included, so they aren't the material's own. Where a molecule has no bound empty level, its LUMO is a state of its box. The dipole is the whole cell's, and is positive where its positive end is on top. Bader's charges are from VASP's smooth valence density, in basins that critic2 found, and in tests lay up to 0.23 e from those of our DFT code (about 6% of Si's, and 10% of H's). ", "in_order": [{"state": "the surface before the step", "is": "a minimum", "lengths_Å": {"Si81–O57": 1.62}, "bonded_neighbours_Å": {"O57": "Si53 1.61, Si81 1.62", "Si81": "O78 1.61, O117 1.62, O85 1.62, O57 1.62"}, "bader_charges_e": {"O57": -1.63, "Si81": 3.24}, "gap_eV": {"r²SCAN+rVV10": 6.24, "HSE06-D3(BJ)": 6.95}, "band_edges_from_the_vacuum_eV": {"r²SCAN+rVV10": {"highest_filled": -6.72, "lowest_empty": -0.48}, "HSE06-D3(BJ)": {"highest_filled": -7.59, "lowest_empty": -0.64}}, "dipole_e_Å": 0.73, "angles_deg": {"Si81–O57–Si53": 141}}, {"state": "the arriving gas", "is": "a molecule of H₂O", "lengths_Å": {"O137–H138": 0.96}, "stiff_vibrations_per_cm": [1629, 3778, 3882], "bonded_neighbours_Å": {"O137": "H138 0.96, H139 0.96", "H138": "O137 0.96"}, "bader_charges_e": {"O137": -1.25, "H138": 0.62}, "homo_lumo_gap_eV": {"r²SCAN+rVV10": 7.19, "HSE06-D3(BJ)": 7.95}}, {"state": "the path's start", "is": "a minimum", "energy_eV": -0.49, "lengths_Å": {"Si81–O137": 4.25, "O57–H138": 4.03, "O137–H138": 0.97, "Si81–O57": 1.62}, "stiff_vibrations_per_cm": [1677, 3646, 3755], "bonded_neighbours_Å": {"O57": "Si53 1.61, Si81 1.62", "Si81": "O78 1.61, O85 1.62, O117 1.62, O57 1.62", "O137": "H139 0.97, H138 0.97", "H138": "O137 0.97"}, "bader_charges_e": {"O57": -1.63, "Si81": 3.24, "O137": -1.3, "H138": 0.65, "sum over the atoms from the gas": -0.02}, "gap_eV": {"r²SCAN+rVV10": 5.82, "HSE06-D3(BJ)": 6.86}, "dipole_e_Å": 0.47}, {"state": "the saddle", "is": "a saddle", "energy_eV": 1.24, "lengths_Å": {"Si81–O137": 1.79, "O57–H138": 1.28, "O137–H138": 1.15, "Si81–O57": 2.02}, "angles_deg": {"H138–O137–Si81": 84, "O57–Si81–O137": 71, "O137–H138–O57": 132, "Si81–O57–H138": 72}, "imaginary_wavenumber_per_cm": 790, "stiff_vibrations_per_cm": [1346, 1956, 3537], "bonded_neighbours_Å": {"O57": "Si53 1.62, Si81 2.02", "Si81": "O78 1.62, O85 1.63, O117 1.67, O137 1.79, O57 2.02", "O137": "H139 0.98, H138 1.15, Si81 1.79", "H138": "O137 1.15"}, "bader_charges_e": {"O57": -1.53, "Si81": 3.24, "O137": -1.41, "H138": 0.66, "sum over the atoms from the gas": -0.07}, "gap_eV": {"r²SCAN+rVV10": 5.66, "HSE06-D3(BJ)": 6.41}, "dipole_e_Å": 0.81}, {"state": "the path's end", "is": "a minimum", "energy_eV": 0.17, "lengths_Å": {"Si81–O137": 1.65, "O57–H138": 0.98, "O137–H138": 1.79, "Si81–O57": 3.02}, "stiff_vibrations_per_cm": [3528, 3651], "bonded_neighbours_Å": {"O57": "H138 0.98, Si53 1.61", "Si81": "O78 1.60, O85 1.61, O117 1.63, O137 1.65", "O137": "H139 0.97, Si81 1.65", "H138": "O57 0.98"}, "bader_charges_e": {"O57": -1.5, "Si81": 3.24, "O137": -1.48, "H138": 0.69, "sum over the atoms from the gas": -0.11}, "gap_eV": {"r²SCAN+rVV10": 6.04, "HSE06-D3(BJ)": 6.68}, "dipole_e_Å": 0.99}]}, "structures": {"about": "Positions in Å of the reacting groups and the atoms that hold them, with the vacuum along +z. The minima and saddles are r²SCAN+rVV10's. The slab is periodic in its plane, so two bonded atoms may be printed a cell apart.", "the path's start": "Si53 6.37 9.91 11.33; O57 5.36 11.10 11.73; O78 3.87 13.13 12.40; Si81 5.18 12.29 12.82; O85 6.49 13.24 12.85; O117 4.93 11.73 14.32; O137 3.35 9.45 15.40; H138 3.89 8.92 14.79; H139 3.41 10.33 15.02", "the saddle": "Si53 6.39 9.89 11.33; O57 5.29 10.95 11.87; O78 3.99 13.22 12.34; Si81 5.16 12.49 13.17; O85 6.69 12.89 12.77; O117 5.06 13.35 14.60; O137 4.46 11.02 13.92; H138 4.66 10.54 12.89; H139 3.53 11.11 14.18", "the path's end": "Si53 6.37 9.77 11.28; O57 5.15 10.77 11.62; O78 3.82 13.49 12.38; Si81 4.94 13.15 13.47; O85 6.43 13.16 12.87; O117 4.83 14.26 14.66; O137 4.64 11.65 14.10; H138 4.92 10.79 12.57; H139 3.70 11.45 14.23"}, "run_times": ["search for the lowest product with the learned potential PET-MAD and D3(BJ) (139 atoms): 893 s on 16 vCPUs (AMD EPYC).", "search for the step's paths with the learned potential PET-MAD and D3(BJ) (139 atoms): 2,004 s on 16 vCPUs (Intel Xeon).", "starts for a second search with the learned potential PET-MAD and D3(BJ) (139 atoms): 749 s on 8 vCPUs (AMD EPYC).", "searches for saddles and their ends with a learned potential, and not DFT (139 atoms): 69 s on one shared H100.", "single points on a second search's paths with the learned potential PET-MAD and D3(BJ) (139 atoms): 151 s on 4 vCPUs (AMD EPYC).", "first guesses at the step's saddles with the learned potential PET-MAD and D3(BJ) (139 atoms): 674 s on 16 vCPUs (AMD EPYC).", "relaxations with a learned potential, and not DFT (139 atoms): 45 s on one shared H100.", "checks of the proposed structures with the learned potential PET-MAD and D3(BJ) (139 atoms): 44 s on 8 vCPUs (AMD EPYC).", "single points of a molecule or a capped cluster in HSE06-D3(BJ), ωB97M-V, r²SCAN+rVV10, in a triple-zeta basis, in PySCF, 5 runs (3 to 15 atoms): 12 to 106 s each on 8 vCPUs (AMD EPYC, Intel Xeon).", "CCSD(T) of a molecule or a capped cluster in a triple-zeta basis, with MP2 in a quadruple-zeta one, in PySCF, 2 runs (3 to 12 atoms): 6 to 104 s each on 8 vCPUs (AMD EPYC).", "CCSD(T) of a molecule or a capped cluster in a triple-zeta basis, with MP2 in a quadruple-zeta one, in PySCF, 3 runs (15 atoms): 184 to 279 s each on 16 vCPUs (AMD EPYC, Intel Xeon)."]}